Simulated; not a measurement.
{"formula": "Mg8AgZn2", "space_group": "C2/m", "property": "relaxed structure and formation energy", "method": {"name": "r²SCAN", "program": "dft", "known_error": "On alloys and other crystals with few anions or none in our tests, it missed measured formation enthalpies by 0.05 eV per atom and volumes by 1.5% on average. Its competing phases and elements may have used any of our builds. Put on one zero, their energies agreed within 0.13 meV per atom in nine of ten, but about one magnetic run in fifty ended in another state."}, "notes": ["The hull is built from a list of measured and predicted phases of these elements, in the same method. Most of those were relaxed by a learned potential and then loosely by DFT, which in a few left the potential's cell as it was.", "In our tests the cohesive energies of 22 transition metals missed by 0.4 eV per atom on average, and a compound carries its elements' errors in proportion.", "The states at the Fermi level are averaged over about 0.1 eV.", "A label such as Mg1 counts that element's sites, in the structure's order.", "The formation energy is relative to hcp Mg, fcc Ag and hcp Zn.", "Our list of phases has no other structure of this formula, so none was compared."], "values": {"formation_energy_eV_per_atom": -0.061, "energy_above_hull_meV_per_atom": 34, "cohesive_energy_eV_per_atom": 1.83, "band_gap_eV": 0.0, "states_at_fermi_level_per_eV_per_atom": 0.3, "unenhanced_sommerfeld_coefficient_mJ_per_K2_per_mol_of_atoms": 0.71, "density_g_per_cm3": 3.28, "volume_Å3_per_atom": 19.92, "magnetic_order": "none", "dimensions_of_bonding": 3, "is_polar": false, "nearest_neighbours_Å": {"Mg–Zn": 2.74, "Mg–Ag": 2.8}, "neighbours": {"Mg1": "2 Zn at 2.75 Å, 1 Ag at 2.80 Å and 7 Mg (6 at 2.98 to 3.11 and 1 at 3.55 Å)", "Mg2": "3 Zn (1 at 2.74 and 2 at 2.97 Å), 1 Ag at 2.82 Å and 8 Mg at 3.01 to 3.23 Å [distorted cuboctahedron]", "Mg3": "3 Zn (1 at 2.80 and 2 at 2.98 Å), 8 Mg at 3.03 to 3.23 Å and 2 Ag at 3.48 Å", "Mg4": "2 Zn at 2.80 and 3.35 Å, 2 Ag at 2.91 Å and 7 Mg at 2.98 to 3.37 Å", "Ag": "12 Mg (8 at 2.80 to 2.91 and 4 at 3.48 Å) [distorted cuboctahedron]", "Zn": "10 Mg (9 at 2.74 to 2.98 and 1 at 3.35 Å)"}, "lowest_mixture_of_other_formulas": [{"formula": "Mg26Ag7", "space_group": "Fm-3", "share_of_atoms": 0.429, "formation_energy_eV_per_atom": -0.117, "structure_is_from": "the Materials Project"}, {"formula": "Mg", "share_of_atoms": 0.299}, {"formula": "MgZn2", "space_group": "P6_3/mmc", "share_of_atoms": 0.273, "formation_energy_eV_per_atom": -0.165, "structure_is_from": "the Materials Project"}], "energy_above_that_mixture_meV_per_atom": 34}, "structure": {"cell": {"a": 15.332, "b": 4.604, "c": 6.806, "beta": 114.16}, "sites": [["Mg", "4i", 0.1041, 0, 0.4474], ["Mg", "4i", 0.1689, 0, 0.9287], ["Mg", "4i", 0.3185, 0, 0.7443], ["Mg", "4i", 0.4763, 0, 0.2357], ["Ag", "2a", 0, 0, 0], ["Zn", "4i", 0.3151, 0, 0.3303]], "relaxed_in": "r²SCAN", "before_relaxation": {"source": "a calculated one from the Alexandria database", "space_group": "C2/m", "cell": {"a": 15.994, "b": 4.622, "c": 6.621, "beta": 112.3}, "sites": [["Mg", "4i", 0.1005, 0, 0.4492], ["Mg", "4i", 0.1666, 0, 0.9383], ["Mg", "4i", 0.3108, 0, 0.7302], ["Mg", "4i", 0.4771, 0, 0.2298], ["Ag", "2a", 0, 0, 0], ["Zn", "4i", 0.3185, 0, 0.3177]]}}, "notes_on_the_results": {"notes": ["DFT reaches this structure both by itself and after a learned potential has taken the relaxation's first steps. No distortion of lower symmetry was looked for, except any that an order of spins or orbitals brings, so the crystal may be unstable against one.", "No moments survive from a start with parallel spins."]}, "run_times": {"relaxation_and_ground_state": ["The learned potential PET-MAD, first guess at the structure, which DFT may not use (11 atoms): 15 s on 4 vCPUs (AMD EPYC).", "r²SCAN single point, 3 runs (11 atoms): from 11 s (160 k-points, light settings) to 14 s (48 k-points, spin-polarised) on 4 vCPUs (AMD EPYC), summing to 39 s.", "r²SCAN single point, 2 runs (11 atoms): 8 s (160 k-points, spin-polarised, light settings) and 10 s (432 k-points) on 16 vCPUs (AMD EPYC).", "r²SCAN relaxation, 4 runs (11 atoms): from 7 s (64 k-points, 4 steps) to 17 s (432 k-points, 5 steps) on 16 vCPUs (AMD EPYC), summing to 48 s.", "r²SCAN single point with band energies (11 atoms, 192 k-points, bands at 278 k-points): 13 s on 16 vCPUs (AMD EPYC).", "Together these used 25 vCPU-minutes."]}}